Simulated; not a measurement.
{"formula": "MgCrV(PO4)2F2", "space_group": "P-1", "property": "band gap and magnetic moments under pressure", "method": {"name": "r²SCAN+U (U = 1 eV on Cr and 1 eV on V), from cells of slightly less and more volume with the shape and atoms relaxed, at 0 K", "program": "dft", "known_error": "In our tests of r²SCAN on nine mostly stiff crystals without moments, the gap's dE/d ln V was on average 1.0 eV from the measured one and its dE/dP 7 meV per GPa, though a soft crystal's error per GPa can be many times that, and those tests say nothing of a magnet's slopes."}, "notes": ["The remaining notes are on the crystal's structure and ground state.", "In our tests on oxides, the gap in r²SCAN with a U missed measured ones by 0.5 eV on average, and was about as often too wide as too narrow.", "r²SCAN+U can choose the wrong magnetic order, or give one to a crystal that really has none."], "caution": "Some of these results are doubtful; see the notes after them.", "structure": {"cell": {"a": 5.087, "b": 5.384, "c": 7.277, "alpha": 110.87, "beta": 108.65, "gamma": 91.8}, "sites": [["Mg", "1a", 0, 0, 0], ["Cr", "1c", 0, 0.5, 0], ["V", "1f", 0.5, 0, 0.5], ["P", "2i", 0.3834, 0.6038, 0.7453], ["O", "2i", 0.1791, 0.6812, 0.8688], ["O", "2i", 0.3095, 0.3103, 0.0897], ["O", "2i", 0.3231, 0.3014, 0.6261], ["O", "2i", 0.3466, 0.769, 0.6112], ["F", "2i", 0.1443, 0.8538, 0.2311]], "relaxed_in": "r²SCAN+U (U = 1 eV on Cr and 1 eV on V)", "starting_structure": "a calculated one from the Materials Project"}, "values": {"gap_slope_with_pressure_meV_per_GPa": 2.5, "gap_slope_with_log_volume_eV": -0.25, "least_direct_gap_slope_with_log_volume_eV": -0.29, "log_moment_slope_with_log_volume": 0.06, "hydrostatic_bulk_modulus_GPa": 99.2}, "ground_state": {"method": "r²SCAN+U", "program": "dft", "energy_above_hull_meV_per_atom": 39, "band_gap_eV": 1.69, "magnetic_order": "antiferromagnetic"}, "notes_on_the_results": {"notes": ["With 2% less and more volume (steps of 0.02 in ln V), and the shape and atoms relaxed, in the same magnetic order, the pressure changes by +2.02 and −1.95 GPa, which is a bulk modulus of 99.2 GPa. Each 1% of volume changes a by 0.29%, b by 0.23% and c by 0.38%, and the angles too.", "The r²SCAN+U gap changes by +5 meV when squeezed and by −5 meV when stretched, so dE/d ln V is −0.25 eV and dE/dP is 2.5 meV per GPa.", "The least direct gap changes by +6 meV when squeezed and by −5 meV when stretched, so its dE/d ln V is −0.29 eV and its dE/dP is 2.9 meV per GPa.", "The integral of the spin density's size, which is 0.35 μB per atom, changes by −0.10% when squeezed and by +0.12% when stretched, so d ln m/d ln V is 0.06.", "A slope of under 1 eV in the volume is within the method's error, so even its sign is unsure."]}, "run_times": {"this_property": ["r²SCAN+U relaxation in a fixed cell, 9 runs (30 atoms, 120 k-points, spin-polarised): from 71 s (3 steps) to 2.9 min (6 steps) on 16 vCPUs (AMD EPYC), summing to 20 min.", "r²SCAN+U single point with band energies, 3 runs (30 atoms, 120 k-points, spin-polarised): from 37 s to 63 s (both of those: bands at 38 k-points) on 16 vCPUs (AMD EPYC), summing to 2.3 min.", "Together these used 6.1 vCPU-hours."]}}